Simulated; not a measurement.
{"formula": "Ac2NTeF", "space_group": "I-4m2", "property": "orbital make-up of the electronic states", "method": {"name": "r²SCAN+rVV10, with Löwdin's projections of the states", "program": "our DFT code", "known_error": "In our tests on 61 crystals, our DFT code and VASP agreed within 0.05 eV on a centre and 1 point on a share nine times in ten, but another choice of orbitals often changes a share by 10 to 60% of itself, and typically moves a centre by 0.1 eV, or by 0.3 for an early metal's d and 0.7 for a metal's p."}, "notes": ["Our DFT code projects the states on free atoms' orbitals, made orthogonal by Löwdin's method, and our own script averages over energy, so counts and shares are approximate.", "A shell's centre is the mean energy of the middle 80% of its filled states, over all its element's atoms, and its marks are the means around their 10% and 90% points. Its count includes its share of the bonds, so a formally empty shell has one too.", "What a shell has below the lowest energy that is counted, as in the 2s bands of N, O and F, is left out, so its count can be short.", "Energies are from the valence-band top, and states are counted down to −12 eV, or −17 for Te 5s. A shell may have gaps between its marks, so its centre is a mean and needn't be a level. Weight in a distant band can pull a mark far out, and the centre too.", "The shares of the highest filled and the lowest empty state are means over any states that are degenerate with them. Those within 0.3 eV can differ, since a flatter band nearby can outweigh that state.", "The rest of the states lies in shells that aren't named, such as most elements' outer s, or in no orbital, as between the atoms. Most metals' empty p shells aren't projected on, so their neighbours' counts and shares take in part of that weight.", "The d shell of Ac is wide enough to take in part of the neighbours' states, so its weight in the filled states can be too high.", "The f shell of Ac is empty in the free atom, so its count is mixed in from other states, and its weight in the filled states depends much on the projection.", "r²SCAN puts the empty f levels of Ac too low, so their share of the lowest empty states can be too high.", "These states are calculated without spin–orbit coupling, which would split Te 5p.", "The remaining notes are on the crystal's structure and ground state.", "The gap in r²SCAN+rVV10 is typically 20 to 30% too narrow, by our tests."], "values": {"filled_shells": {"Ac 6d": {"electrons_per_atom": 1.5, "centre_eV": -3.24, "lower_mark_eV": -9.9, "upper_mark_eV": -0.8}, "Ac 5f": {"electrons_per_atom": 0.5, "centre_eV": -2.94, "lower_mark_eV": -9.8, "upper_mark_eV": -0.6}, "N 2p": {"electrons_per_atom": 3.8, "centre_eV": -1.13, "lower_mark_eV": -2.2, "upper_mark_eV": -0.5}, "Te 5s": {"electrons_per_atom": 1.6, "centre_eV": -10.33, "lower_mark_eV": -10.8, "upper_mark_eV": -10.0}, "Te 5p": {"electrons_per_atom": 4.5, "centre_eV": -1.99, "lower_mark_eV": -3.0, "upper_mark_eV": -0.7}, "F 2p": {"electrons_per_atom": 5.2, "centre_eV": -7.22, "lower_mark_eV": -7.6, "upper_mark_eV": -6.9}}, "shares_within_0.3_eV_of_the_valence_band_top_percent": {"N 2p": 72, "Ac 5f": 11, "Ac 6d": 8, "Te 5p": 3, "the rest": 6}, "shares_within_0.3_eV_of_the_conduction_band_bottom_percent": {"Ac 6d": 70, "Ac 5f": 6, "N 2p": 6, "F 2p": 3, "Te 5p": 2, "Te 5s": 1, "the rest": 14}, "shares_of_the_highest_filled_state_percent": {"N 2p": 77, "Ac 5f": 13, "Ac 6d": 2, "Te 5p": 1, "the rest": 7}, "shares_of_the_lowest_empty_state_percent": {"Ac 6d": 66, "N 2p": 7, "F 2p": 3, "Ac 5f": 2, "Te 5s": 2, "the rest": 20}}, "structure": {"cell": {"a": 4.244, "c": 13.739}, "sites": [["Ac", "4e", 0, 0, 0.3474], ["N", "2c", 0, 0.5, 0.25], ["Te", "2a", 0, 0, 0], ["F", "2d", 0, 0.5, 0.75]], "relaxed_in": "r²SCAN+rVV10", "starting_structure": "a calculated one from the Alexandria database"}, "ground_state": {"method": "r²SCAN+rVV10", "program": "our DFT code", "energy_above_hull_meV_per_atom": 0, "magnetic_order": "none"}, "run_times": {"this_property": ["Our DFT code, r²SCAN+rVV10 single point with density of states (5 atoms, 6×6×6 k-mesh, 14×14×14 k-mesh for the density of states): 32 s on 16 vCPUs (Intel Xeon)."]}}